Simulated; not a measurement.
{"formula": "HfPt4Zn2Ga", "space_group": "P4/mmm", "property": "plasma frequency and Fermi velocity", "method": {"name": "r²SCAN", "program": "The DFT code and BoltzTraP2 26.3.1", "known_error": "In our tests on 28 metals, its plasma frequencies missed the measured ones by 13% in the median and were mostly too high, most of all in the magnets Fe and FeSn, at 1.7 and 2.6 times the measured."}, "notes": ["BoltzTraP2 interpolated the bands from 164 irreducible k-points. The sums over the Fermi surface are at 300 K, without spin–orbit coupling. The plasma frequency is Drude's, unscreened. All electrons are taken to have one mean free path λ, which isn't calculated. Correlations that make electrons heavier are left out."], "caution": "The crystal's structure or ground state is in some doubt; see the notes after the results.", "values": {"plasma_frequency_eV": 5.91, "rms_fermi_velocity_1e5_m_per_s": 9.08, "resistivity_times_mean_free_path_1e-16_ohm_m2": 13.1, "lowest_plasma_frequency_eV": 1.92, "highest_plasma_frequency_eV": 7.11, "resistivity_times_mean_free_path_along_best_axis_1e-16_ohm_m2": 9.09, "resistivity_times_mean_free_path_along_worst_axis_1e-16_ohm_m2": 109}, "structure": {"cell": {"a": 4.637, "c": 5.729}, "sites": [["Hf", "1a", 0, 0, 0], ["Pt", "4i", 0, 0.5, 0.2595], ["Zn", "1b", 0, 0, 0.5], ["Zn", "1c", 0.5, 0.5, 0], ["Ga", "1d", 0.5, 0.5, 0.5]], "relaxed_in": "r²SCAN", "starting_structure": "a calculated one from the Open Quantum Materials Database"}, "ground_state": {"method": "r²SCAN", "program": "dft", "energy_above_hull_meV_per_atom": 90, "magnetic_order": "none"}, "notes_on_the_results": {"notes": ["The plasma frequency is 7.11 eV in the ab plane and 1.92 along c, with a root mean square of 5.91. On their own k-mesh, these sums have 0.25 states per eV and atom at the Fermi level.", "The resistivity times λ is 9.09 × 10⁻¹⁶ Ω m² in the ab plane and 109 along c, with a harmonic mean of 13.1.", "The remaining notes are on the crystal's structure and ground state.", "Started from a learned potential's guess instead, DFT relaxes the crystal into another form, with space group P4/mmm and 15.20 Å³ per atom, which is 8 meV per atom lower, and which the energy above the hull doesn't count."]}, "run_times": {"this_property": ["r²SCAN single point with band energies, 2 runs (8 atoms, 360 k-points): 12 s (bands at 70 k-points) and 14 s (bands at 164 k-points) on 4 vCPUs (AMD EPYC).", "r²SCAN single point with band energies (8 atoms, 360 k-points, bands at 320 k-points): 13 s on 16 vCPUs (AMD EPYC).", "BoltzTraP2, band interpolation and Boltzmann transport, 2 runs (8 atoms, 5 bands): 8 s (70 irreducible k-points) and 9 s (164 irreducible k-points) on 4 vCPUs (Intel Xeon).", "Together these used 6.3 vCPU-minutes."]}}